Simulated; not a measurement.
{"formula": "RhTi2Te4", "space_group": "C2/m", "property": "band gap", "method": {"name": "HSE06, without phonons or spin–orbit coupling", "program": "dft", "known_error": "In our tests HSE06 left no gap in two magnets that are measured to have one of about 1 eV or more."}, "notes": ["The calculation keeps the crystal's symmetry, so it could miss a gap that needs orbitals or charges to order, or atoms to pair."], "caution": "The crystal's structure or ground state is in some doubt; see the notes after the results.", "structure": {"cell": {"a": 14.064, "b": 3.887, "c": 6.796, "beta": 117.07}, "sites": [["Rh", "2a", 0, 0, 0], ["Ti", "4i", 0.2543, 0, 0.2862], ["Te", "4i", 0.1085, 0, 0.4469], ["Te", "4i", 0.3709, 0, 0.0306]], "relaxed_in": "r²SCAN", "starting_structure": "a calculated one from the Open Quantum Materials Database"}, "values": {"band_gap_eV": 0.0, "sizes_of_the_largest_moments_within_atomic_spheres_μB": {"Ti": 0.93}}, "ground_state": {"method": "r²SCAN", "program": "dft", "energy_above_hull_meV_per_atom": 59, "band_gap_eV": 0.0, "band_gap_with_spin_orbit_eV": 0.0, "magnetic_order": "antiferromagnetic"}, "notes_on_the_results": {"notes": ["The remaining notes are on the crystal's structure and ground state.", "Only some starts reach its moments, and DFT often gives such a metal moments that the real one lacks, so this one's may not be real."]}, "run_times": {"this_property": ["HSE06 single point with band energies (14 atoms, 54 k-points, bands at 11 k-points, spin-polarised): 2.5 min on 16 vCPUs (AMD EPYC).", "HSE06 single point with band energies (14 atoms, 54 k-points, bands at 11 k-points, spin-polarised): 1.9 min on 32 vCPUs (AMD EPYC).", "PBEsol+U single point, 6 runs (14 atoms, 12 k-points, spin-polarised): 13 to 40 s each on 4 vCPUs (AMD EPYC), summing to 2.4 min.", "PBEsol+U search for the lowest filling of the orbitals (14 atoms, 12 k-points, spin-polarised, light settings): 2.6 min on 4 vCPUs (AMD EPYC).", "Together these used 2.0 vCPU-hours."]}}